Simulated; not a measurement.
{"material": "amorphous SiO₂/largely crystalline HfO₂ with an oxide layer of 75% W and 25% Sr", "family": "dipole layers between amorphous silica and largely crystalline hafnia", "design": {"dopant": "W", "codopant": "Sr", "share": 25}, "added_cations_1e14_per_cm2": {"Sr": 1.81, "W": 5.44}, "method": "Learned potentials made this structure. NEP89 quenched the two films, and PET-MAD relaxed them, and then, with every mass set to 25 u, melted the middle of the stack at 5000 K, held it at 3200 K for 4.5 ps, cooled it to 1400 K in 9 ps and then to 100 K, and relaxed it. r²SCAN at 500 eV (PAW, Γ point, dipole correction) then relaxed it for up to 12 steps, towards 0.12 eV/Å. Atoms tagged 0 stayed where the potentials put them, and those tagged 2 moved as one body. The undoped stacks' and crystalline oxides' values were calculated beforehand in the DFT code, with the same PAW files. A threshold shift is the vacuum step of a blank, which is the same stack with a layer of HfO₂, less this stack's.", "check_against_measurements": "This method missed its check: for six elements, differences between mean shifts were 0.32 V off, where 0.25 was allowed and predicting no change gives 0.44. That supports a large change's direction, and not its size. The other quantities are unchecked. Measured with Sr alone, in other stacks: the most negative of five caps of unknown dose (Kirsch et al., Applied Physics Letters, 2008), whose shifts were 0.25 to 0.6 V in size (Sivasubramani et al., VLSI Symposium 2007). No measured shift was compared for W.", "limits": "There is no silicon channel, gate metal or fixed charge, and the layer was put at the interface by hand. The potentials have no explicit long-range electrostatics. PET-MAD's energies favour large dipoles more than r²SCAN's do, so it probably exaggerates differences between layers. The slab's free faces can set its gap. The melt's height is fixed by an assumed volume for each oxide, which the added thickness mostly repeats.", "note": "This is one small glass. Its step scatters from glass to glass by 0.6 to 1.2 V, depending on the layer, so only the mean of many is a prediction. A state's shares are as the DFT code divides it among the atoms, and another division would give other shares.", "zero_of_the_shifts": "The blank only adds HfO₂ to HfO₂, which should shift nothing, yet its vacuum step lies 0.26 ± 0.05 V from that of the stack with no layer, for an unknown cause. So the zero of these shifts is unsure by about that much, and those from the blank were mostly more negative than the measured ones.", "threshold_shift_of_all_cells_V": {"mean": -0.501, "standard_error": 0.077, "cells": 128, "mean_from_the_stack_with_no_layer": -0.236}, "r2SCAN": {"vacuum_step_hafnia_less_silica_eV": -0.296, "slab_gap_eV": 2.895, "highest_filled_state_shares": {"O": 0.95, "Si": 0.0, "Hf": 0.05, "W": 0.0, "Sr": 0.0}, "lowest_empty_state_shares": {"O": 0.37, "Si": 0.02, "Hf": 0.01, "W": 0.6, "Sr": 0.0}, "threshold_shift_V": -0.711, "largest_force_left_eV_per_angstrom": 0.071, "dopants": {"Sr": {"effective_coordination_number": 5.71, "oxygen_bond_angstrom": 2.516, "share_of_its_oxygens_on_Si": 0.17, "share_of_its_oxygens_on_Hf": 0.33}, "W": {"effective_coordination_number": 4.43, "oxygen_bond_angstrom": 1.82, "share_of_its_oxygens_on_Si": 0.11, "share_of_its_oxygens_on_Hf": 0.56}}, "Si_O_Si_bridges": 46, "oxygens_on_one_Si": 4, "O_O_bonds": 0}, "structure_from_the_learned_potentials": {"cell_angstrom": [10.5, 10.5, 30.0], "elements": "O Si O Si O O O O O O Si O Si O O O O Si O Si O O O Si O O Si O O O O Si Si Si O O Si O Si O O O O O O O Si Si Si O Si O Si Si O Si O O O O Si O Si Si O O O O O O Si O O Hf O O Hf Hf Hf Hf O Hf O O Hf O Hf Hf Hf Hf O Hf O O O Hf O O Hf Hf O O O O O O O O O O O Hf Hf O O O O O Hf O Hf Hf O Hf Hf O O O Hf O O O O O O O Hf O O O O O O O O O O O O O O O W W W O Sr O O O O O Sr O W O W W O O O O", "tags": "0111001110100100101001000110011000001110001100011101000001111011111110112112122221121222211112211221122221221212112122212112111222211211111212111111111111111111111111111111", "positions_angstrom": [[3.092, 1.121, 7.45], [0.182, 8.552, 11.443], [5.426, 5.889, 9.537], [5.808, 9.068, 10.74], [2.183, 6.984, 5.658], [3.866, 6.94, 7.699], [2.77, 0.844, 11.417], [10.279, 8.03, 9.959], [5.379, 5.252, 20.802], [9.058, 6.115, 8.368], [2.744, 9.868, 10.68], [5.565, 9.463, 7.291], [1.804, 0.98, 8.415], [0.02, 5.482, 10.245], [3.583, 2.873, 5.636], [0.832, 9.074, 6.297], [9.219, 1.234, 9.734], [8.568, 6.41, 6.857], [2.0, 10.11, 9.258], [7.041, 9.083, 7.853], [3.903, 4.361, 7.933], [10.204, 7.595, 12.636], [1.005, 6.893, 7.97], [4.42, 4.039, 6.418], [9.868, 6.897, 5.968], [5.946, 7.62, 11.458], [6.692, 1.416, 11.651], [9.535, 0.22, 5.289], [8.294, 2.97, 7.918], [1.611, 2.184, 9.471], [4.223, 9.285, 10.429], [8.001, 0.454, 5.822], [0.483, 0.132, 6.024], [3.167, 1.306, 5.844], [6.786, 10.088, 5.084], [8.024, 4.979, 6.235], [2.599, 5.123, 11.593], [7.945, 6.158, 10.676], [9.11, 5.08, 11.009], [7.524, 7.674, 7.099], [7.779, 2.079, 5.643], [0.487, 0.898, 7.47], [6.828, 9.015, 9.452], [9.488, 5.037, 12.587], [7.997, 10.326, 7.351], [5.934, 3.531, 6.625], [3.774, 6.914, 6.055], [8.2, 2.488, 9.456], [1.791, 2.108, 11.083], [1.79, 8.852, 11.512], [7.532, 3.424, 6.567], [3.724, 3.262, 14.284], [3.947, 5.738, 8.806], [5.308, 9.598, 5.694], [4.627, 8.132, 5.343], [0.841, 7.464, 6.446], [4.285, 0.281, 5.277], [6.772, 1.986, 10.101], [6.225, 10.362, 11.636], [9.856, 9.924, 11.633], [9.557, 0.94, 11.279], [4.343, 5.45, 5.59], [10.391, 6.649, 9.127], [6.326, 6.123, 10.894], [8.7, 3.641, 10.454], [1.494, 5.838, 12.492], [2.357, 3.517, 11.541], [2.88, 5.696, 10.067], [8.271, 1.394, 12.205], [1.712, 0.873, 5.212], [0.068, 6.114, 13.225], [5.807, 2.351, 12.627], [3.817, 3.105, 22.91], [6.659, 1.273, 19.661], [6.595, 1.854, 17.641], [9.017, 8.351, 24.864], [10.176, 5.841, 16.787], [10.314, 3.1, 24.492], [2.403, 8.352, 23.391], [5.066, 3.1, 24.494], [6.538, 10.1, 23.102], [3.886, 6.832, 20.688], [2.774, 3.049, 19.267], [9.066, 6.6, 22.906], [9.4, 9.914, 20.843], [9.017, 1.353, 24.864], [10.314, 6.6, 24.492], [10.315, 10.099, 24.493], [7.651, 1.35, 23.388], [9.404, 3.05, 20.797], [2.949, 6.022, 18.879], [3.99, 3.038, 20.857], [9.384, 2.088, 16.899], [9.066, 10.099, 22.907], [3.768, 8.353, 24.868], [4.453, 6.101, 17.454], [2.624, 1.41, 21.279], [3.768, 4.857, 24.868], [2.402, 4.854, 23.392], [1.405, 4.725, 19.464], [0.065, 6.04, 14.813], [0.958, 4.851, 24.914], [3.768, 1.354, 24.867], [9.018, 4.852, 24.865], [1.289, 6.602, 23.103], [10.412, 8.264, 20.578], [9.068, 3.101, 22.906], [6.211, 8.35, 24.912], [2.951, 0.045, 19.112], [6.539, 3.1, 23.103], [2.316, 9.411, 16.472], [5.065, 10.1, 24.493], [4.007, 10.054, 20.749], [1.165, 4.49, 17.051], [6.21, 1.35, 24.915], [6.166, 10.012, 15.555], [1.289, 3.101, 23.105], [1.289, 10.102, 23.104], [7.652, 4.85, 23.389], [7.341, 8.289, 17.561], [2.401, 1.352, 23.393], [9.408, 6.574, 20.7], [7.952, 8.3, 21.261], [7.651, 8.351, 23.389], [6.682, 8.455, 19.588], [0.017, 4.845, 21.07], [5.516, 10.134, 19.159], [3.817, 10.102, 22.909], [5.065, 6.6, 24.492], [6.538, 6.6, 23.102], [3.818, 6.603, 22.908], [10.478, 1.146, 20.87], [7.934, 4.695, 21.253], [0.96, 8.351, 24.916], [8.02, 10.147, 19.443], [7.651, 6.446, 19.497], [1.501, 1.377, 19.504], [7.932, 1.531, 21.245], [1.049, 3.379, 14.55], [0.96, 1.35, 24.916], [5.14, 1.246, 21.068], [6.21, 4.849, 24.914], [7.515, 2.744, 15.185], [2.706, 8.364, 21.214], [6.197, 4.844, 11.871], [3.438, 5.048, 16.097], [3.902, 5.284, 12.54], [5.028, 7.347, 18.944], [10.395, 7.895, 16.921], [5.905, 4.799, 14.552], [10.375, 6.005, 18.859], [5.672, 3.139, 19.729], [0.604, 9.54, 16.802], [6.633, 8.35, 15.915], [7.899, 2.964, 16.87], [8.042, 3.379, 19.186], [9.663, 1.896, 14.358], [2.619, 2.098, 16.595], [5.255, 8.408, 21.099], [8.526, 4.747, 16.831], [5.046, 7.425, 16.076], [0.36, 0.011, 18.328], [4.31, 0.332, 17.026], [7.754, 7.707, 14.773], [5.105, 4.033, 13.277], [0.331, 1.827, 11.804], [6.739, 4.77, 19.687], [2.339, 3.599, 15.728], [6.034, 4.966, 17.963], [0.257, 3.038, 19.263], [10.387, 10.355, 15.424], [2.741, 4.869, 21.199]]}, "structure_after_r2SCAN": {"cell_angstrom": [10.5, 10.5, 30.0], "elements": "O Si O Si O O O O O O Si O Si O O O O Si O Si O O O Si O O Si O O O O Si Si Si O O Si O Si O O O O O O O Si Si Si O Si O Si Si O Si O O O O Si O Si Si O O O O O O Si O O Hf O O Hf Hf Hf Hf O Hf O O Hf O Hf Hf Hf Hf O Hf O O O Hf O O Hf Hf O O O O O O O O O O O Hf Hf O O O O O Hf O Hf Hf O Hf Hf O O O Hf O O O O O O O Hf O O O O O O O O O O O O O O O W W W O Sr O O O O O Sr O W O W W O O O O", "tags": "0111001110100100101001000110011000001110001100011101000001111011111110112112122221121222211112211221122221221212112122212112111222211211111212111111111111111111111111111111", "positions_angstrom": [[3.092, 1.121, 7.45], [0.278, 8.564, 11.358], [5.48, 5.941, 9.419], [5.872, 9.052, 10.744], [2.183, 6.984, 5.658], [3.866, 6.94, 7.699], [2.82, 0.808, 11.397], [10.284, 8.068, 9.894], [6.042, 5.782, 20.595], [9.058, 6.115, 8.368], [2.815, 9.846, 10.638], [5.565, 9.463, 7.291], [1.804, 0.98, 8.415], [0.034, 5.497, 10.222], [3.583, 2.873, 5.636], [0.832, 9.074, 6.297], [9.333, 1.275, 9.716], [8.568, 6.41, 6.857], [2.028, 10.107, 9.24], [7.041, 9.083, 7.853], [3.903, 4.361, 7.933], [10.257, 7.598, 12.51], [1.005, 6.893, 7.97], [4.42, 4.039, 6.418], [9.868, 6.897, 5.968], [5.954, 7.582, 11.424], [6.824, 1.363, 11.671], [9.535, 0.22, 5.289], [8.294, 2.97, 7.918], [1.678, 2.198, 9.46], [4.308, 9.32, 10.382], [8.001, 0.454, 5.822], [0.483, 0.132, 6.024], [3.167, 1.306, 5.844], [6.786, 10.088, 5.084], [8.024, 4.979, 6.235], [2.74, 5.093, 11.639], [7.972, 6.147, 10.71], [9.151, 5.08, 11.014], [7.524, 7.674, 7.099], [7.779, 2.079, 5.643], [0.487, 0.898, 7.47], [6.877, 9.004, 9.449], [9.584, 5.027, 12.585], [7.997, 10.326, 7.351], [5.934, 3.531, 6.625], [3.774, 6.914, 6.055], [8.255, 2.48, 9.458], [1.91, 2.116, 11.062], [1.9, 8.764, 11.423], [7.532, 3.424, 6.567], [4.093, 3.184, 14.427], [3.947, 5.738, 8.806], [5.308, 9.598, 5.694], [4.627, 8.132, 5.343], [0.841, 7.464, 6.446], [4.285, 0.281, 5.277], [6.86, 1.916, 10.109], [6.329, 10.317, 11.662], [10.078, 9.989, 11.568], [9.688, 0.982, 11.259], [4.343, 5.45, 5.59], [10.384, 6.661, 9.115], [6.343, 6.106, 10.806], [8.728, 3.645, 10.46], [1.558, 5.837, 12.37], [2.572, 3.476, 11.54], [2.986, 5.681, 10.118], [8.406, 1.373, 12.196], [1.712, 0.873, 5.212], [0.173, 6.16, 13.134], [5.988, 2.326, 12.652], [4.452, 3.515, 22.672], [7.242, 1.67, 19.448], [7.055, 2.287, 17.455], [9.653, 8.761, 24.627], [10.633, 6.293, 16.692], [10.95, 3.51, 24.255], [3.038, 8.763, 23.154], [5.702, 3.511, 24.256], [7.173, 10.511, 22.864], [4.493, 7.247, 20.442], [3.394, 3.505, 19.028], [9.702, 7.01, 22.669], [9.98, 10.358, 20.594], [9.652, 1.763, 24.626], [10.949, 7.01, 24.254], [10.951, 10.51, 24.256], [8.286, 1.76, 23.151], [10.026, 3.448, 20.556], [3.514, 6.453, 18.665], [4.56, 3.404, 20.64], [9.837, 2.519, 16.706], [9.702, 10.509, 22.669], [4.404, 8.763, 24.63], [5.018, 6.392, 17.257], [3.218, 1.816, 21.006], [4.403, 5.267, 24.631], [3.037, 5.264, 23.155], [2.002, 5.161, 19.3], [0.289, 6.195, 14.703], [1.594, 5.261, 24.677], [4.403, 1.764, 24.629], [9.653, 5.262, 24.627], [1.924, 7.012, 22.866], [11.022, 8.717, 20.387], [9.703, 3.511, 22.668], [6.846, 8.76, 24.675], [3.533, 0.439, 18.856], [7.175, 3.51, 22.866], [2.885, 9.827, 16.194], [5.701, 10.51, 24.256], [4.593, 10.453, 20.49], [1.637, 4.939, 16.899], [6.845, 1.76, 24.677], [6.455, 10.324, 15.259], [1.924, 3.511, 22.867], [1.924, 10.513, 22.867], [8.288, 5.26, 23.151], [7.832, 8.675, 17.211], [3.036, 1.762, 23.155], [10.012, 7.035, 20.497], [8.554, 8.706, 20.999], [8.286, 8.761, 23.152], [7.272, 8.858, 19.296], [0.627, 5.264, 20.871], [6.093, 10.538, 18.894], [4.452, 10.512, 22.671], [5.7, 7.01, 24.255], [7.173, 7.01, 22.864], [4.453, 7.014, 22.671], [11.097, 1.554, 20.55], [8.566, 5.108, 21.016], [1.595, 8.761, 24.679], [8.597, 10.544, 19.171], [8.278, 6.858, 19.227], [2.103, 1.804, 19.148], [8.57, 1.895, 21.008], [1.52, 3.69, 14.497], [1.595, 1.76, 24.679], [5.742, 1.62, 20.836], [6.845, 5.26, 24.677], [7.96, 3.242, 15.046], [3.324, 8.773, 20.975], [6.108, 4.748, 11.641], [4.038, 5.041, 16.143], [3.949, 5.259, 12.704], [5.631, 7.712, 18.661], [10.944, 8.325, 16.6], [6.183, 4.928, 14.344], [10.991, 6.491, 18.698], [6.311, 3.58, 19.665], [1.172, 9.975, 16.504], [7.018, 8.687, 15.609], [8.365, 3.428, 16.735], [8.628, 3.739, 18.973], [10.025, 2.332, 14.196], [2.71, 2.315, 16.759], [5.866, 8.817, 20.811], [9.011, 5.198, 16.739], [5.526, 7.615, 15.766], [0.916, 0.401, 18.044], [4.836, 0.831, 16.794], [8.101, 8.138, 14.392], [5.277, 4.025, 13.25], [0.433, 1.929, 11.772], [7.352, 5.202, 19.504], [2.706, 3.804, 15.792], [6.618, 5.286, 17.764], [0.859, 3.496, 19.026], [10.963, 10.816, 15.133], [3.38, 5.275, 20.975]]}, "run_times": ["melt and quench of 2 cells with the learned potential PET-MAD, 64 runs (172 atoms): 2,326 to 5,954 s each on 4 vCPUs (AMD EPYC, Intel Xeon).", "r²SCAN relaxation, 128 runs (172 atoms): 147 to 1,812 s each on 16 vCPUs (AMD EPYC, Intel Xeon).", "HSE06 single point, 4 runs (172 atoms): 486 to 867 s each on 16 vCPUs (AMD EPYC, Intel Xeon)."]}